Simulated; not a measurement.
{"material": "amorphous Hf₀.₉Si₀.₁O₂ on Si", "family": "amorphous insulators on silicon, germanium and other cubic channels", "design": {"channel": "Si", "host": "Hf", "guest": "Si", "share": 0.1, "nitrogen": 0}, "what": "one cell of amorphous Hf₀.₉Si₀.₁O₂", "formula": "Hf30O66Si3", "method": "Quenched from the melt with the learned potential PET-MAD, which also gave the vibrations, and relaxed with its cell in r²SCAN (our DFT code). The gap with vibrations is from one snapshot, so its difference from the gap at rest is noisy. A gap is at Γ. It passes over one filled level for every 20 anions, and up to as many empty ones that are spread over fewer than ten atoms. The optical permittivity is from r²SCAN in VASP.", "check_against_measurements": {"summary": "This method failed its check, against internal photoemission from one group on 12 channels and photoemission from seven groups on silicon. Between channels, a change in the insulator's conduction edge over the channel's valence edge was 0.68 eV off (root mean square), where 0.5 was allowed and predicting no change gives 0.70. A change of insulator was 0.69 eV off for electrons, against 0.64, and 0.87 for holes, against 0.92. Without silica, both were about twice as far off as predicting no change. Against internal photoemission, the conduction edges of insulators other than silica lay 0.5 eV too low on silicon, on average, and 0.5 eV too high on germanium. Barriers for holes were 0.7 eV too high on average, and Al₂O₃'s and HfO₂'s on silicon 0.9 to 2.3 eV too high. Nine of the alloy channels weren't compared, SiGe among them. The channel's gap, which the barrier for electrons subtracts, is unchecked, as are the density, the permittivity and the bonds.", "properties": {}}, "caveats": ["By our own rule, a cell is partly crystallised if its cations' strongest Bragg peak is over half a perfect crystal's. Glassy ones have 0.15 to 0.4 of it, and some lie between.", "The hybrid's gaps of these glasses can miss those of real films by about 2 eV either way. Silica's is 9.9 eV against a measured 8.9 (Afanas'ev and Stesmans, 2000)."], "quench_ps": 13.8, "partly_crystallised": false, "density_g_cm3": 8.204, "optical_permittivity_zz": 3.857, "gap_ev": {"r2scan": 4.918, "hse06": 6.011, "dielectric_dependent_pbe0": 6.853, "dielectric_dependent_pbe0_with_vibrations": 6.474}, "cations": {"Hf": {"anions_around": 6.233, "median_bond_angstrom": 2.09}, "Si": {"anions_around": 4.0, "median_bond_angstrom": 1.632}}, "largest_force_left_ev_angstrom": 0.034, "structure_from_learned_potential": {"lattice_angstrom": [[10.977, 0.0, 0.0], [0.0, 10.977, 0.0], [0.0, 0.0, 10.977]], "sites_fractional": [["Hf", 0.1891, 0.9568, 0.7292], ["Hf", 0.1772, 0.7934, 0.178], ["Hf", 0.1157, 0.2438, 0.6905], ["Hf", 0.3069, 0.5246, 0.0512], ["Hf", 0.1954, 0.5916, 0.398], ["O", 0.6656, 0.5731, 0.9309], ["O", 0.8857, 0.404, 0.8685], ["Hf", 0.8857, 0.6847, 0.2308], ["O", 0.8606, 0.5589, 0.6307], ["O", 0.7581, 0.3765, 0.4397], ["O", 0.3077, 0.7043, 0.3111], ["O", 0.9651, 0.1969, 0.7806], ["O", 0.92, 0.9544, 0.8604], ["Hf", 0.1094, 0.0821, 0.2697], ["O", 0.4961, 0.8849, 0.3399], ["O", 0.8574, 0.846, 0.3198], ["O", 0.4119, 0.6871, 0.7149], ["O", 0.8376, 0.6045, 0.4036], ["Si", 0.8945, 0.126, 0.496], ["O", 0.6342, 0.8169, 0.6237], ["O", 0.5354, 0.7803, 0.8883], ["O", 0.2737, 0.5424, 0.5602], ["Hf", 0.7883, 0.9925, 0.2288], ["O", 0.9997, 0.0452, 0.4305], ["Hf", 0.0851, 0.4615, 0.8579], ["O", 0.449, 0.0343, 0.6268], ["Hf", 0.2291, 0.6831, 0.6849], ["Hf", 0.7211, 0.6701, 0.5475], ["O", 0.4478, 0.543, 0.1846], ["O", 0.4471, 0.2019, 0.3409], ["O", 0.8785, 0.7057, 0.0508], ["O", 0.0591, 0.2555, 0.2744], ["O", 0.2036, 0.1015, 0.609], ["O", 0.8005, 0.1396, 0.381], ["O", 0.1918, 0.3059, 0.8475], ["Hf", 0.4388, 0.0284, 0.2461], ["Hf", 0.4772, 0.8674, 0.7119], ["O", 0.6001, 0.6237, 0.4083], ["O", 0.2899, 0.3035, 0.5759], ["O", 0.8152, 0.0601, 0.6007], ["Hf", 0.6371, 0.2275, 0.3857], ["O", 0.9491, 0.0469, 0.1677], ["O", 0.1645, 0.1175, 0.093], ["O", 0.3132, 0.9073, 0.1688], ["Hf", 0.0041, 0.8574, 0.4781], ["Hf", 0.3086, 0.1812, 0.9668], ["Hf", 0.571, 0.1605, 0.7311], ["O", 0.2253, 0.5664, 0.8295], ["Hf", 0.0531, 0.4202, 0.2163], ["O", 0.6567, 0.5777, 0.694], ["O", 0.526, 0.7879, 0.1152], ["Hf", 0.4122, 0.3761, 0.2565], ["O", 0.6236, 0.0825, 0.2564], ["O", 0.851, 0.8022, 0.569], ["O", 0.7949, 0.7603, 0.8347], ["O", 0.2972, 0.8491, 0.6259], ["O", 0.054, 0.4687, 0.4029], ["Hf", 0.7893, 0.9162, 0.7107], ["Hf", 0.6821, 0.7454, 0.0162], ["O", 0.1334, 0.7929, 0.8032], ["O", 0.3525, 0.9307, 0.8415], ["O", 0.6969, 0.6548, 0.1936], ["O", 0.5545, 0.2174, 0.5495], ["O", 0.4268, 0.4319, 0.4316], ["O", 0.427, 0.0538, 0.0551], ["Hf", 0.9245, 0.4336, 0.521], ["Si", 0.373, 0.4282, 0.5686], ["Hf", 0.8046, 0.5653, 0.8113], ["O", 0.1039, 0.8879, 0.3128], ["O", 0.2786, 0.0675, 0.358], ["O", 0.9611, 0.2493, 0.5433], ["O", 0.7398, 0.9078, 0.0832], ["O", 0.8761, 0.4828, 0.2096], ["O", 0.6037, 0.3569, 0.2549], ["O", 0.9814, 0.614, 0.8422], ["O", 0.2884, 0.7087, 0.0411], ["O", 0.1126, 0.7082, 0.5182], ["O", 0.6321, 0.9932, 0.775], ["Hf", 0.7108, 0.4988, 0.302], ["Hf", 0.0119, 0.066, 0.9866], ["Hf", 0.3999, 0.8653, 0.0029], ["Si", 0.8539, 0.2571, 0.8591], ["O", 0.0702, 0.6471, 0.2443], ["O", 0.4591, 0.4388, 0.684], ["O", 0.2374, 0.4635, 0.2552], ["O", 0.429, 0.4815, 0.939], ["O", 0.8802, 0.1945, 0.9903], ["O", 0.7202, 0.2441, 0.7992], ["Hf", 0.5109, 0.5673, 0.8078], ["Hf", 0.9776, 0.7853, 0.9103], ["O", 0.0726, 0.8721, 0.044], ["Hf", 0.4934, 0.7142, 0.2809], ["O", 0.4351, 0.1954, 0.8375], ["Hf", 0.3592, 0.1416, 0.5122], ["O", 0.0342, 0.9301, 0.6361], ["O", 0.1208, 0.4625, 0.0432], ["O", 0.3435, 0.3132, 0.0951], ["O", 0.1628, 0.0792, 0.8666], ["O", 0.0577, 0.418, 0.6695]]}, "structure_after_r2scan": {"lattice_angstrom": [[10.834, 0.167, -0.192], [0.167, 11.269, 0.18], [-0.192, 0.18, 10.776]], "sites_fractional": [["Hf", 0.1855, 0.9549, 0.718], ["Hf", 0.1812, 0.7885, 0.1838], ["Hf", 0.1136, 0.2313, 0.6975], ["Hf", 0.3014, 0.5315, 0.0433], ["Hf", 0.2059, 0.5761, 0.4035], ["O", 0.663, 0.5947, 0.9277], ["O", 0.8804, 0.4127, 0.8725], ["Hf", 0.8867, 0.6778, 0.2334], ["O", 0.8669, 0.5632, 0.6351], ["O", 0.7599, 0.3768, 0.4506], ["O", 0.3108, 0.6951, 0.3205], ["O", 0.9547, 0.2033, 0.796], ["O", 0.9178, 0.9583, 0.8556], ["Hf", 0.1142, 0.0731, 0.2569], ["O", 0.5049, 0.868, 0.3392], ["O", 0.8692, 0.8406, 0.3119], ["O", 0.4195, 0.6887, 0.7447], ["O", 0.8404, 0.5954, 0.4059], ["Si", 0.902, 0.1348, 0.4757], ["O", 0.6302, 0.8154, 0.618], ["O", 0.5485, 0.8332, 0.8938], ["O", 0.2639, 0.5352, 0.5887], ["Hf", 0.7959, 0.9941, 0.2306], ["O", 0.9975, 0.0407, 0.4154], ["Hf", 0.0828, 0.4588, 0.8571], ["O", 0.4429, 0.035, 0.6264], ["Hf", 0.2347, 0.6856, 0.6924], ["Hf", 0.7218, 0.6709, 0.5446], ["O", 0.4509, 0.5375, 0.1904], ["O", 0.4454, 0.2024, 0.3415], ["O", 0.8751, 0.7179, 0.0511], ["O", 0.0791, 0.2472, 0.2708], ["O", 0.1934, 0.0981, 0.596], ["O", 0.8184, 0.1698, 0.3495], ["O", 0.1935, 0.3044, 0.8564], ["Hf", 0.4424, 0.0185, 0.2568], ["Hf", 0.4849, 0.8722, 0.7137], ["O", 0.5999, 0.6091, 0.4113], ["O", 0.2823, 0.296, 0.5943], ["O", 0.8044, 0.0719, 0.567], ["Hf", 0.6418, 0.2206, 0.393], ["O", 0.9519, 0.0425, 0.1542], ["O", 0.163, 0.1146, 0.0755], ["O", 0.3135, 0.9044, 0.1749], ["Hf", 0.0075, 0.8533, 0.4698], ["Hf", 0.3082, 0.1872, 0.9695], ["Hf", 0.5727, 0.1639, 0.7331], ["O", 0.2272, 0.5617, 0.8433], ["Hf", 0.0563, 0.411, 0.2176], ["O", 0.6568, 0.5786, 0.6906], ["O", 0.5202, 0.773, 0.1097], ["Hf", 0.4091, 0.3733, 0.2561], ["O", 0.6271, 0.0696, 0.2856], ["O", 0.847, 0.8036, 0.5495], ["O", 0.8044, 0.7681, 0.8167], ["O", 0.2996, 0.8447, 0.6242], ["O", 0.0622, 0.4595, 0.4064], ["Hf", 0.8024, 0.9219, 0.6885], ["Hf", 0.6798, 0.7591, 0.0174], ["O", 0.1317, 0.7928, 0.7964], ["O", 0.3391, 0.9317, 0.839], ["O", 0.698, 0.6543, 0.1975], ["O", 0.5469, 0.221, 0.5525], ["O", 0.38, 0.4369, 0.4337], ["O", 0.4293, 0.0497, 0.0645], ["Hf", 0.9266, 0.4355, 0.525], ["Si", 0.3583, 0.4186, 0.5821], ["Hf", 0.8081, 0.5805, 0.8144], ["O", 0.1138, 0.8883, 0.3148], ["O", 0.2847, 0.061, 0.3575], ["O", 0.9712, 0.2446, 0.5408], ["O", 0.7274, 0.9164, 0.0914], ["O", 0.8776, 0.4798, 0.2102], ["O", 0.6022, 0.353, 0.2658], ["O", 0.9876, 0.6163, 0.8574], ["O", 0.2875, 0.7102, 0.0439], ["O", 0.1192, 0.7053, 0.5179], ["O", 0.649, 0.0028, 0.756], ["Hf", 0.7114, 0.4924, 0.3018], ["Hf", 0.0018, 0.0777, 0.9683], ["Hf", 0.3966, 0.8751, 0.0051], ["Si", 0.8427, 0.2725, 0.867], ["O", 0.073, 0.6492, 0.2518], ["O", 0.4661, 0.4231, 0.6849], ["O", 0.2356, 0.4693, 0.2428], ["O", 0.4389, 0.4808, 0.951], ["O", 0.8664, 0.2033, 0.9997], ["O", 0.7082, 0.2635, 0.8009], ["Hf", 0.515, 0.547, 0.8061], ["Hf", 0.9816, 0.7899, 0.9097], ["O", 0.079, 0.8709, 0.0416], ["Hf", 0.4933, 0.7038, 0.2794], ["O", 0.4346, 0.186, 0.8401], ["Hf", 0.3537, 0.1451, 0.5112], ["O", 0.0134, 0.9316, 0.6331], ["O", 0.1156, 0.4551, 0.0429], ["O", 0.344, 0.3104, 0.0956], ["O", 0.1521, 0.0871, 0.8386], ["O", 0.0515, 0.4066, 0.6761]]}, "run_times": ["r²SCAN and HSE06 on the channel's crystal in our DFT code (8 atoms): 26 s on 16 vCPUs (Intel Xeon).", "melt, quench and vibrations of the glass with PET-MAD, 6 runs (99 atoms): 1,576 to 2,757 s each on 4 vCPUs (AMD EPYC).", "r²SCAN relaxation of the glass in our DFT code, 6 runs (99 atoms): 158 to 299 s each on 16 vCPUs (AMD EPYC, Intel Xeon).", "levels of the glass in our DFT code, once with HSE06 and twice with dielectric-dependent PBE0, 6 runs (99 atoms): 419 to 753 s each on 16 vCPUs (AMD EPYC, Intel Xeon).", "melt and quench of the insulator on the channel with PET-MAD, 10 runs (218 atoms): 436 to 1,356 s each on 16 vCPUs (AMD EPYC, Intel Xeon).", "r²SCAN relaxation of the stack in our DFT code, 10 runs (218 atoms): 200 to 692 s each on 16 vCPUs (AMD EPYC, Intel Xeon)."]}